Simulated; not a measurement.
{"reaction": "In(mmp) → In + mmp", "what": "Loss of mmp from (1-methoxy-2-methyl-2-propoxo)indium as a radical, in the gas", "ligands": {"mmp": "1-methoxy-2-methyl-2-propoxo"}, "about": "Each species is calculated as one uncharged molecule in vacuum, in its lowest form found, whatever its form in a real solid, liquid or vapour. Molecules are chosen to fill series, and some have never been made.", "series": ["Loss of mmp from M(mmp) as a radical, in the gas", "Loss of X from InX as a radical, in the gas"], "method": {"program": "The DFT code, in Gaussian basis sets, with all electrons and scalar relativity (X2C).", "structures": "Shapes, conformers and spins were searched with the learned potential OrbMol-v2. The lowest few of each spin were then relaxed in PBE0-D3(BJ), which also gave the harmonic vibrations. That used x2c-TZVPPall on C and H, and the energies' basis on other atoms.", "energies": "Single points on those structures, each with a search for lower electronic states, in x2c-TZVPPall (quadruple zeta from K on) with added diffuse functions, and with no counterpoise correction. Open shells are unrestricted, and so is a singlet where that lowers it. Each species has the spin that is lowest in ωB97M-V, which is the main method. ωB97M(2) is a double hybrid.", "CCSD(T)": "On restricted Hartree–Fock orbitals, in x2c-TZVPPall, plus MP2's change on going to x2c-QZVPPall with added diffuse functions. Hf to Hg instead have cc-pwCVTZ-PP and cc-pwCVQZ-PP, with core potentials. The valence is correlated, with any shells just under it, and the rest is frozen. It isn't extrapolated to a complete basis.", "thermal_terms": "An ideal gas at 1 bar, of rigid rotors with PBE0-D3(BJ)'s unscaled harmonic vibrations. The entropy of modes under about 100 cm⁻¹ is damped by Grimme's formula. Only one conformer counts, so entropies and free energies of floppy molecules are rough. All the methods share these terms, and the spin–orbit shift.", "charges_and_bond_orders": "Intrinsic charges and spin populations come from the DFT code's own form of intrinsic atomic orbitals, and bond orders are Wiberg–Mayer indices in similar orbitals.", "spin_orbit_coupling": "Only degenerate radicals' first-order lowering is counted, from their PBE0 orbitals, or for a free atom from the DFT code's built-in PBE atom."}, "check_against_measurements": "This reaction counts as unchecked, as the check had too few cases like it. On 36 measured main-group bond enthalpies (nearly all to H, halogens or alkyls, and none of them to Ga or In), ωB97M-V is off by a mean of 10 kJ/mol (3.1%), and passes the marks that were set beforehand.", "check_of_the_search": "Of 139 random reactions that were searched again, with 2.5 times the effort and other random starts, 0 of 263 species and 2 of 32 saddles came out over 4 kJ/mol lower. The largest fall in a barrier was 41 kJ/mol (13%). The reaction enthalpies moved by a mean of 0.1 kJ/mol (0.04%). That leaves out 1 whose repeat hadn't ended.", "doubts": ["In has a degenerate ground state, whose spin–orbit lowering (about 19 kJ/mol to first order) is treated only roughly, and may be missed in part or wholly. Every method shares that error."], "products_less_reactants": {"enthalpy_at_298_K_kJ_per_mol": {"ωB97M-V": 364.3, "PBE0-D3(BJ)": 346.5, "r²SCAN-D4": 346.8, "ωB97M(2)": 374.7, "CCSD(T)": 375.5}, "agreement": "The 5 values agree on its sign. They span 29 kJ/mol, or 8% of ωB97M-V's.", "its_parts_kJ_per_mol": {"ωB97M-V electronic energy": 387.4, "spin–orbit shift": -18.9, "PBE0-D3(BJ) zero-point energy": -5.9, "heating to 298 K": 1.7}, "PBE0-D3(BJ)_entropy_at_298_K_J_per_mol_K": 130, "ωB97M-V_Gibbs_energy_at_1_bar_kJ_per_mol": {"298 K": 326, "500 K": 298, "700 K": 270}, "D3(BJ)_dispersion's_part_of_PBE0's_value_kJ_per_mol": 11.4}, "the_broken_bond_in_PBE0-D3(BJ)": {"ligand": "mmp", "binds": "by 2 of its 2 possible donor atoms", "distances_Å": {"In–O": [2.062, 2.626]}, "sum_of_those_bonds'_orders": 0.92, "ligand's_intrinsic_charge_e": -0.47, "ligand's_Bader_charge_e": -0.71, "electronic_energy_to_part_the_unrelaxed_fragments_kJ_per_mol": 387, "their_relaxation_afterwards_kJ_per_mol": {"the rest": 0, "the ligand": -19}}, "ceilings_on_the_rate": {"method": "A rough ceiling, as no path was searched: the equilibrium constant, times the rate at which the two products would rejoin if every collision of hard spheres 5 Å across did so, and at most kT/h. A barrier to rejoining, a change of spin or the need to line up makes the real rate lower, perhaps by powers of ten. It's the forward rate alone, in the high-pressure limit, so a small molecule at a reactor's pressure can be far slower, and a surface far faster. The rates aren't checked against measurements, and an error of 10 kJ/mol changes one 8-fold at 300 °C. The methods share their entropies, whose error can be tenfold too, and isn't in the spread.", "200 °C": {"log10_of_the_rate_per_s": {"ωB97M-V": -23.6, "PBE0-D3(BJ)": -21.6, "r²SCAN-D4": -21.6, "ωB97M(2)": -24.7, "CCSD(T)": -24.8}, "spread_across_methods_in_powers_of_ten": 3.2, "in_ωB97M-V": {"set_by": "the products' parting", "ΔH_kJ_per_mol": 364, "log10_of_the_prefactor_of_exp(−ΔH/RT)_per_s": 16.6}}, "300 °C": {"log10_of_the_rate_per_s": {"ωB97M-V": -16.5, "PBE0-D3(BJ)": -14.9, "r²SCAN-D4": -14.9, "ωB97M(2)": -17.5, "CCSD(T)": -17.6}, "spread_across_methods_in_powers_of_ten": 2.6, "in_ωB97M-V": {"set_by": "the products' parting", "ΔH_kJ_per_mol": 365, "log10_of_the_prefactor_of_exp(−ΔH/RT)_per_s": 16.7}}, "400 °C": {"log10_of_the_rate_per_s": {"ωB97M-V": -11.6, "PBE0-D3(BJ)": -10.2, "r²SCAN-D4": -10.2, "ωB97M(2)": -12.4, "CCSD(T)": -12.5}, "spread_across_methods_in_powers_of_ten": 2.3, "in_ωB97M-V": {"set_by": "the products' parting", "ΔH_kJ_per_mol": 365, "log10_of_the_prefactor_of_exp(−ΔH/RT)_per_s": 16.7}}}, "species": [{"species": "In(mmp)", "name": "(1-methoxy-2-methyl-2-propoxo)indium", "formula": "C5H11InO2", "spin": "singlet", "spins_tried": ["singlet", "triplet"], "starts_relaxed": {"by the learned potential": 30, "by DFT, until clearly higher": 3}, "in_PBE0-D3(BJ)": {"bonds_to_the_centre": [{"ligand": "mmp", "count": 1, "binds": "by 2 of its 2 possible donor atoms", "distances_Å": {"In–O": [2.062, 2.626]}, "sum_of_those_bonds'_orders": 0.92, "ligand's_intrinsic_charge_e": -0.47}], "angles_degrees": {"O–In–O": [70]}, "centre's_charge_e": {"intrinsic": 0.47, "Bader": 0.71}, "dipole_moment_D": 2.91, "highest_filled_level_eV": -6.12, "orbital_gap_eV": 5.1, "zero_point_energy_kJ_per_mol": 414.5, "entropy_at_298_K_J_per_mol_K": 427, "strongest_harmonic_infrared_bands_[cm⁻¹,km/mol]": [[1007, 132], [1159, 126], [1208, 122], [3011, 74], [3119, 68]], "atoms_Å": "In 0.000 0.000 0.000; O 0.602 0.884 -1.763; C 1.132 0.204 -2.856; C 1.906 1.184 -3.730; C 0.012 -0.446 -3.671; C 2.109 -0.867 -2.371; O 1.469 -1.671 -1.394; C 2.301 -2.682 -0.881; H 1.223 1.950 -4.099; H 2.681 1.677 -3.141; H 2.371 0.691 -4.589; H -0.504 -1.204 -3.078; H 0.391 -0.921 -4.580; H -0.712 0.319 -3.953; H 2.444 -1.503 -3.200; H 2.987 -0.384 -1.922; H 3.207 -2.260 -0.430; H 1.738 -3.220 -0.118; H 2.595 -3.382 -1.670"}}, {"species": "In", "name": "indium atom", "formula": "In", "spin": "doublet", "⟨S²⟩_in_ωB97M-V": 0.753, "spins_tried": ["doublet", "quartet"], "in_PBE0-D3(BJ)": {"centre's_intrinsic_spin_population": 1.0, "dipole_moment_D": 0.0, "highest_filled_level_eV": -3.6, "orbital_gap_eV": 1.68, "zero_point_energy_kJ_per_mol": 0.0, "entropy_at_298_K_J_per_mol_K": 174, "atoms_Å": "In 0.000 0.000 0.000"}}, {"species": "mmp", "name": "1-methoxy-2-methyl-2-propoxyl radical", "formula": "C5H11O2", "smiles": "COCC(C)(C)[O]", "spin": "doublet", "⟨S²⟩_in_ωB97M-V": 0.755}], "run_times": ["search over shapes, conformers and spins, with the learned potential OrbMol-v2, 2 runs (18 to 19 atoms): 48 to 52 s each on 4 vCPUs (AMD EPYC).", "PBE0-D3(BJ) relaxations and vibrations, in the DFT code, 2 runs (18 to 19 atoms): 111 to 503 s each on 8 vCPUs (AMD EPYC).", "single points in four functionals, with PBE0's charges and bond orders, in the DFT code, 2 runs (18 to 19 atoms): 78 to 125 s each on 8 vCPUs (AMD EPYC).", "PBE0-D3(BJ) relaxations and vibrations, in the DFT code (1 atoms): 20 s on 4 vCPUs (AMD EPYC).", "single points in four functionals, with PBE0's charges and bond orders, in the DFT code (1 atoms): 30 s on 4 vCPUs (AMD EPYC).", "PBE0 single points without and with spin–orbit coupling, in the DFT code (19 atoms): 15 s on 8 vCPUs (AMD EPYC).", "CCSD(T) in a triple-zeta basis, and MP2 in a quadruple-zeta one, in the DFT code, 2 runs (18 to 19 atoms): 487 to 1,728 s each on 16 vCPUs (AMD EPYC).", "PBE0 single points without and with spin–orbit coupling, in the DFT code, 2 runs (1 to 18 atoms): 10 to 130 s each on 4 vCPUs (AMD EPYC).", "CCSD(T) in a triple-zeta basis, and MP2 in a quadruple-zeta one, in the DFT code (1 atoms): 14 s on 4 vCPUs (AMD EPYC).", "PBE0-D3(BJ) single points of the two unrelaxed fragments, in the DFT code (18 atoms): 16 s on 4 vCPUs (AMD EPYC)."]}